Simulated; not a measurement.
{"formula": "PaSbS4", "space_group": "C2/m", "property": "relaxed structure and formation energy", "method": {"name": "r²SCAN+rVV10", "program": "dft", "known_error": "On compounds of Pa to Cm in our tests, with or without rVV10, it missed over 50 measured formation enthalpies by 0.07 to 0.08 eV per atom and 147 volumes by 2.2% on average. Its competing phases and elements may have used any of our builds. Put on one zero, their energies agreed within 0.13 meV per atom in nine of ten, but about one magnetic run in fifty ended in another state."}, "notes": ["A learned potential took the relaxation's first steps, and DFT finished it. No distortion of lower symmetry was looked for, except any that an order of spins or orbitals brings, so the crystal may be unstable against one.", "The values with spin–orbit coupling rest on a further run, with no atom moved. All the others leave it out. With Pa to Cm we haven't tested the coupling's effect on the formation energy against measurement, and it can differ much between functionals and between programs.", "The hull is built from a list of measured and predicted phases of these elements, in the same method. Most of those were relaxed by a learned potential and then loosely by DFT, which in a few left the potential's cell as it was.", "In our tests the cohesive energies of Th to Cm missed by up to 1 eV per atom.", "A label such as S1 counts that element's sites, in the structure's order.", "Our list of phases has no other structure of this formula, so none was compared.", "Few compounds of Pa have been made, so a missing competing phase is likelier than usual.", "Protactinium has no stable isotope, so this crystal is radioactive.", "Without spin–orbit coupling, a narrow gap in r²SCAN+rVV10 of a compound of Sb, Te, Hg or Tl can be too wide as well as too narrow.", "With spin–orbit coupling a gap in r²SCAN+rVV10 is usually too narrow, so it needn't be nearer the real one than the gap without."], "structure": {"cell": {"a": 13.418, "b": 4.006, "c": 6.883, "beta": 120.74}, "sites": [["Pa", "2a", 0, 0, 0], ["Sb", "2d", 0, 0.5, 0.5], ["S", "4i", 0.1211, 0, 0.8015], ["S", "4i", 0.3785, 0, 0.7197]], "relaxed_in": "r²SCAN+rVV10", "before_relaxation": {"source": "a calculated one from the Alexandria database", "space_group": "C2/m", "cell": {"a": 14.884, "b": 4.042, "c": 6.922, "beta": 117.33}, "sites": [["Pa", "2a", 0, 0, 0], ["Sb", "2d", 0, 0.5, 0.5], ["S", "4i", 0.1058, 0, 0.7858], ["S", "4i", 0.3944, 0, 0.7382]]}}, "values": {"formation_energy_eV_per_atom": -1.112, "energy_above_hull_meV_per_atom": 57, "cohesive_energy_eV_per_atom": 4.77, "band_gap_eV": 1.19, "gap_is_direct": false, "least_direct_gap_eV": 1.38, "density_g_per_cm3": 5.02, "volume_Å3_per_atom": 26.5, "magnetic_order": "none", "formation_energy_with_spin_orbit_eV_per_atom": -1.118, "band_gap_with_spin_orbit_eV": 1.05, "least_direct_gap_with_spin_orbit_eV": 1.17, "dimensions_of_bonding": 2, "is_polar": false, "nearest_neighbours_Å": {"Pa–S": 2.6, "Sb–S": 2.73}, "neighbours": {"Pa": "6 S (2 at 2.60 and 4 at 2.68 Å) [PaS₆ octahedron, angles 83 to 97°]", "Sb": "6 S (2 at 2.73 and 4 at 2.74 Å) [SbS₆ octahedron, angles 83 to 97°]", "S1": "1 Pa at 2.60 Å and 2 Sb at 2.74 Å", "S2": "2 Pa at 2.68 Å and 1 Sb at 2.73 Å"}, "shortest_distances_of_other_pairs_Å": {"Pa–Sb": 3.98}, "lowest_mixture_of_other_formulas": [{"formula": "Pa2S5", "space_group": "C2/c", "share_of_atoms": 0.583, "formation_energy_eV_per_atom": -1.776, "structure_is_from": "Alexandria"}, {"formula": "Sb2S3", "space_group": "Pnma", "share_of_atoms": 0.417, "formation_energy_eV_per_atom": -0.319, "structure_is_from": "the Materials Project"}], "energy_above_that_mixture_meV_per_atom": 57}, "notes_on_the_results": {"notes": ["Through its 6 S, Pa shares edges with 2 Pa and 4 Sb. Through its 6 S, Sb shares edges with 4 Pa and 2 Sb.", "The strongest bonds, judged by their lengths, form layers, and the shortest contact between those is S–S at 3.71 Å.", "The formation energy is relative to tetragonal Pa, rhombohedral Sb and orthorhombic S₈.", "No moments survive from a start with parallel spins.", "The band gap is indirect, from a point near k = (0, 0.33, 0) to a point near k = (0.07, 0.44, −0.5). The least direct gap lies at the zone-boundary point k = (0, 0, 0.5). Here k is in the reciprocal axes of the conventional cell."]}, "run_times": {"relaxation_and_ground_state": ["The learned potential PET-MAD, first guess at the structure, which DFT may not use (6 atoms): 10 s on 4 vCPUs (AMD EPYC).", "r²SCAN+rVV10 single point, 2 runs (6 atoms): 5 s (45 k-points) and 10 s (48 k-points, spin-polarised) on 4 vCPUs.", "r²SCAN+rVV10 relaxation, 2 runs (6 atoms): 13 s (60 k-points, 5 steps) and 20 s (48 k-points, 9 steps) on 4 vCPUs (Intel Xeon).", "r²SCAN+rVV10 relaxation (6 atoms, 240 k-points, 5 steps): 14 s on 16 vCPUs (AMD EPYC).", "r²SCAN+rVV10 single point with band energies, 2 runs (6 atoms, 60 k-points): 9 s (bands at 126 k-points) and 12 s (bands at 69 k-points) on 4 vCPUs.", "r²SCAN+rVV10+SOC single point with band energies, 2 runs (6 atoms, 45 k-points): 6 s (bands at 11 k-points) and 8 s (with a search for the band edges over many further k-points) on 16 vCPUs (AMD EPYC).", "Together these used 13 vCPU-minutes."]}}